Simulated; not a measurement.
{"formula": "Ba2SrCu2", "space_group": "P4/mbm", "property": "Bader charges", "method": {"name": "r²SCAN, with Bader's analysis of the density", "program": "our DFT code", "known_error": "In our tests on over 100 crystals, our DFT code's and VASP's mean charges of an element differed by 0.01 e in the median, and by about 0.3 e at most, in perchlorates, where our DFT code's match a calculation with all the electrons."}, "notes": ["A Bader charge is not an oxidation state: in a salt it's usually smaller, and in an alloy it also counts how the atoms share the space.", "Our own script averages the atoms' charges, and gives any maximum of the density on a bond between two like atoms of a non-metal or metalloid to those atoms.", "Electrons between the atoms, as in an electride, count as an atom's unless the density has a maximum there."], "structure": {"cell": {"a": 8.604, "c": 4.792}, "sites": [["Ba", "4g", 0.1683, 0.6683, 0], ["Sr", "2b", 0, 0, 0.5], ["Cu", "4h", 0.3978, 0.8978, 0.5]], "relaxed_in": "r²SCAN", "starting_structure": "a calculated one from the Alexandria database"}, "values": {"mean_charges_e": {"Ba": 0.93, "Sr": 0.61, "Cu": -1.23}, "mean_basin_volumes_Å3": {"Ba": 34.7, "Sr": 35.7, "Cu": 36.1}}, "ground_state": {"method": "r²SCAN", "program": "our DFT code", "energy_above_hull_meV_per_atom": 96, "magnetic_order": "none"}, "run_times": {"this_property": ["Our DFT code, r²SCAN single point with Bader charges (10 atoms, 224 k-points): 30 s on 4 vCPUs (AMD EPYC)."]}}